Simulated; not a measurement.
{"formula": "ZnGa2Se4", "space_group": "I-4", "property": "relaxed structure and ground state", "method": {"name": "SCAN", "program": "VASP 6.6.1", "in_general": "The crystal is relaxed with density functional theory in VASP, a plane-wave PAW code, using SCAN, a meta-GGA functional, with spin. DFT starts from a learned potential's guess (PET-MAD or PET-OMat) where that lies near the starting structure, and from the starting structure too where the guess goes far. A few collinear magnetic orders are tried wherever a moment survives, and the relaxation keeps the starting symmetry unless such an order lowers it. All this is at 0 K, for perfectly ordered crystals, without zero-point energy, spin–orbit coupling, a Hubbard U or long-range dispersion forces. VASP gives the energies, forces and stresses, and our own optimiser moves the atoms and the cell, with the stress corrected for the finite cutoff."}, "structure": {"cell": {"a": 5.551, "c": 10.916}, "sites": [["Zn", "2a", 0, 0, 0], ["Ga", "2b", 0, 0, 0.5], ["Ga", "2c", 0, 0.5, 0.25], ["Se", "8g", 0.2358, 0.2584, 0.6324]], "relaxed_in": "SCAN", "starting_structure": "a calculated one from the Materials Project", "before_relaxation": {"space_group": "I-4", "cell": {"a": 5.561, "c": 10.953}, "sites": [["Zn", "2a", 0, 0, 0], ["Ga", "2b", 0, 0, 0.5], ["Ga", "2c", 0, 0.5, 0.25], ["Se", "8g", 0.2357, 0.2572, 0.6322]]}}, "values": {"volume_Å3_per_atom": 24.02, "density_g_per_cm3": 5.14, "formation_energy_eV_per_atom": -0.698, "band_gap_eV": 1.92, "least_direct_gap_eV": 1.92, "magnetic_order": "none"}, "notes_on_the_results": {"notes": ["Relaxed ZnGa₂Se₄: space group I-4, 7 atoms in the primitive cell, 24.02 Å³ per atom, 5.14 g/cm³", "Neighbours: Zn has 4 Se at 2.46 Å [ZnSe₄ tetrahedron]. Ga1 has 4 Se at 2.42 Å [GaSe₄ tetrahedron]. Ga2 has 4 Se at 2.42 Å [GaSe₄ tetrahedron, angles 106 to 116°]. Se has 2 Ga at 2.42 Å and 1 Zn at 2.46 Å. The shortest Zn–Ga distance is 3.89 Å and Ga–Ga 3.89 Å.", "Formation energy: −0.698 eV per atom, from hcp Zn (space group P6_3/mmc), α-Ga (space group Cmce) and trigonal Se (space group P3_121).", "Magnetism: no moments survive from a start with parallel spins.", "Band gap (SCAN): 1.92 eV, direct, at Γ."]}, "run_times": {"this_calculation": ["VASP, SCAN single point, 2 runs (7 atoms): 8.4 min (128 k-points) and 24 min (32 k-points, spin-polarised, light settings) on 4 vCPUs (Intel Xeon).", "The learned potential PET-OMat, finite-difference Hessian to precondition DFT's relaxation (7 atoms): 8 s on 4 vCPUs (AMD EPYC).", "VASP, SCAN relaxation (7 atoms, 32 k-points, 3 steps): 5.3 min on 16 vCPUs (Intel Xeon).", "VASP, SCAN single point with band energies (7 atoms, 4×4×4 k-mesh, bands at 93 k-points): 5.8 min on 16 vCPUs (AMD EPYC).", "Together these used 5.1 vCPU-hours."]}}